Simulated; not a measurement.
{"formula": "KV(SO4)2", "space_group": "R-3", "property": "Bader charges", "method": {"name": "r²SCAN+U (U = 1 eV on V), with Bader's analysis of the density", "program": "our DFT code", "known_error": "In our tests on over 100 crystals, our DFT code's and VASP's mean charges of an element differed by 0.01 e in the median, and by about 0.3 e at most, in perchlorates, where our DFT code's match a calculation with all the electrons."}, "notes": ["A Bader charge is not an oxidation state: in a salt it's usually smaller, and in an alloy it also counts how the atoms share the space.", "Our own script averages the atoms' charges, and gives any maximum of the density on a bond between two like atoms of a non-metal or metalloid to those atoms.", "The remaining notes are on the crystal's structure and ground state.", "In our tests on oxides, the gap in r²SCAN with a U missed measured ones by 0.5 eV on average, and was about as often too wide as too narrow.", "r²SCAN+U can choose the wrong magnetic order, or give one to a crystal that really has none."], "caution": "The crystal's structure or ground state is in some doubt; see the notes after the results.", "values": {"mean_charges_e": {"K": 0.91, "V": 2.08, "S": 4.1, "O": -1.4}, "mean_basin_volumes_Å3": {"K": 20.5, "V": 7.9, "S": 3.5, "O": 15.3}}, "structure": {"cell": {"a": 4.805, "c": 23.699}, "sites": [["K", "3a", 0, 0, 0], ["V", "3b", 0, 0, 0.5], ["S", "6c", 0, 0, 0.2381], ["O", "6c", 0, 0, 0.2993], ["O", "18f", 0.0287, 0.3902, 0.8834]], "relaxed_in": "r²SCAN+U (U = 1 eV on V)", "starting_structure": "a calculated one from the Materials Project"}, "ground_state": {"method": "r²SCAN+U", "program": "our DFT code", "energy_above_hull_meV_per_atom": 0, "magnetic_order": "ferromagnetic", "kind_of_order_is_decided_in_this_method": false}, "notes_on_the_results": {"notes": ["The remaining notes are on the crystal's structure and ground state.", "The magnetic order is undecided, since the lowest states are too close to rank with confidence."]}, "run_times": {"this_property": ["Our DFT code, r²SCAN+U single point with Bader charges (12 atoms, 256 k-points, spin-polarised): 17 s on 16 vCPUs (AMD EPYC)."]}}